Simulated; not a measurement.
{"formula": "Sr6Sn2ON", "space_group": "Fm-3m", "property": "plasma frequency and Fermi velocity", "method": {"name": "r²SCAN+rVV10", "program": "The DFT code and BoltzTraP2 26.3.1", "known_error": "In our tests on 28 metals, its plasma frequencies missed the measured ones by 13% in the median and were mostly too high, most of all in the magnets Fe and FeSn, at 1.7 and 2.6 times the measured."}, "notes": ["BoltzTraP2 interpolated the bands from 35 irreducible k-points. The sums over the Fermi surface are at 300 K, without spin–orbit coupling. The plasma frequency is Drude's, unscreened. All electrons are taken to have one mean free path λ, which isn't calculated. Correlations that make electrons heavier are left out."], "structure": {"cell": {"a": 10.324}, "sites": [["Sr", "24e", 0.2517, 0, 0], ["Sn", "8c", 0.25, 0.25, 0.25], ["O", "4a", 0, 0, 0], ["N", "4b", 0.5, 0.5, 0.5]], "relaxed_in": "r²SCAN+rVV10", "starting_structure": "a calculated one from the Materials Project"}, "values": {"plasma_frequency_eV": 2.5, "rms_fermi_velocity_1e5_m_per_s": 3.58, "resistivity_times_mean_free_path_1e-16_ohm_m2": 33.0}, "ground_state": {"method": "r²SCAN+rVV10", "program": "dft", "energy_above_hull_meV_per_atom": 0, "magnetic_order": "none"}, "notes_on_the_results": {"notes": ["On their own k-mesh, these sums have 0.51 states per eV and atom at the Fermi level."]}, "run_times": {"this_property": ["r²SCAN+rVV10 single point with band energies, 2 runs (10 atoms, 6×6×6 k-mesh): 14 s (bands at 20 k-points) and 19 s (bands at 35 k-points) on 4 vCPUs (AMD EPYC).", "r²SCAN+rVV10 single point with band energies (10 atoms, 6×6×6 k-mesh, bands at 320 k-points): 15 s on 16 vCPUs (AMD EPYC).", "BoltzTraP2, band interpolation and Boltzmann transport, 2 runs (10 atoms, 6 bands): 4 s (20 irreducible k-points) and 4 s (35 irreducible k-points) on 4 vCPUs (Intel Xeon).", "Together these used 6.7 vCPU-minutes."]}}